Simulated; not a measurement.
{"formula": "RbGdCuSe3", "space_group": "Cmcm", "property": "band gap", "method": {"name": "HSE06, without phonons or spin–orbit coupling", "program": "dft", "known_error": "In our tests HSE06 left no gap in two magnets that are measured to have one of about 1 eV or more."}, "notes": ["The calculation keeps the crystal's symmetry, so it could miss a gap that needs orbitals or charges to order, or atoms to pair."], "caution": "Some of these results are doubtful; see the notes after them.", "structure": {"cell": {"a": 4.089, "b": 14.672, "c": 10.942}, "sites": [["Rb", "4c", 0, 0.2596, 0.25], ["Gd", "4a", 0, 0, 0], ["Cu", "4c", 0, 0.542, 0.25], ["Se", "4c", 0, 0.9482, 0.25], ["Se", "8f", 0, 0.3715, 0.5626]], "relaxed_in": "r²SCAN+rVV10", "starting_structure": "a calculated one from the Alexandria database"}, "values": {"band_gap_eV": 0.0}, "ground_state": {"method": "r²SCAN+rVV10", "program": "dft", "energy_above_hull_meV_per_atom": 48, "band_gap_eV": 0.0, "magnetic_order": "antiferromagnetic"}, "notes_on_the_results": {"notes": ["HSE06's state is the lower of two that were found with the d or f orbitals filled differently, by 1 meV per atom.", "The remaining notes are on the crystal's structure and ground state.", "r²SCAN+rVV10 can choose the wrong magnetic order in a metal."]}, "run_times": {"this_property": ["HSE06 single point with band energies, 2 runs (24 atoms, 24 k-points, bands at 12 k-points, spin-polarised): 3.2 min each on 32 vCPUs (Intel Xeon).", "PBEsol+U single point, 2 runs (24 atoms, 6 k-points, spin-polarised): 15 to 28 s each on 4 vCPUs (Intel Xeon).", "PBEsol+U search for the lowest filling of the orbitals (24 atoms, 6 k-points, spin-polarised, light settings): 19 s on 4 vCPUs (Intel Xeon).", "Together these used 3.5 vCPU-hours."]}}